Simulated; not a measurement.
{"formula": "YInSn2Br8", "space_group": "P2/m", "property": "spin–orbit splittings at the band edges", "method": {"name": "r²SCAN with spin–orbit coupling", "program": "dft", "known_error": "In our tests on 11 semiconductors with no atom heavier than tellurium, r²SCAN's split-off energies were typically 5% under the measured ones (in Carrier and Wei, arXiv:cond-mat/0403409), while its gaps are usually too narrow, and its spin splittings have had only one test against measurement (Sakano et al., arXiv:1205.3005)."}, "notes": ["The bands, and so the gap, were made self-consistent with spin–orbit coupling, with no atom moved.", "The crystal has an inversion, which with time reversal keeps every level twofold, so no band's spins are split.", "Coordinates of k are in the reciprocal axes of the conventional cell.", "The remaining notes are on the crystal's structure and ground state.", "The gap of a halide in r²SCAN+rVV10 is typically 25 to 35% too narrow, by our tests."], "structure": {"cell": {"a": 6.69, "b": 8.881, "c": 7.076, "beta": 91.15}, "sites": [["Y", "1a", 0, 0, 0], ["In", "1b", 0, 0.5, 0], ["Sn", "2l", 0.5, 0.2516, 0.5], ["Br", "2m", 0.226, 0, 0.6695], ["Br", "2n", 0.2628, 0.5, 0.6288], ["Br", "4o", 0.2541, 0.2227, 0.147]], "relaxed_in": "r²SCAN+rVV10", "starting_structure": "a calculated one from the Alexandria database"}, "values": {"r²SCAN_gap_without_the_coupling_eV": 2.02, "r²SCAN_gap_with_the_coupling_eV": 1.96, "valence_top_at": "near k = (0.08, 0.5, −0.08)", "conduction_bottom_at": "near k = (0.4, 0.01, 0.03)", "valence_spin_splitting_meV": 0, "valence_spin_splitting_coefficient_α_eV_Å": 0, "conduction_spin_splitting_meV": 0, "conduction_spin_splitting_coefficient_α_eV_Å": 0}, "ground_state": {"method": "r²SCAN+rVV10", "program": "dft", "energy_above_hull_meV_per_atom": 66, "magnetic_order": "none"}, "notes_on_the_results": {"notes": ["Without the coupling, neither edge is a threefold level that lies clear of the other bands, so no split-off energy is given."]}, "run_times": {"this_property": ["r²SCAN single point, 2 runs (12 atoms): 6 s (24 k-points) and 12 s (96 k-points) on 4 vCPUs (Intel Xeon).", "r²SCAN single point with band energies, 2 runs (12 atoms, 24 k-points): 9 s (bands at 72 k-points) and 9 s (bands at 47 k-points) on 16 vCPUs (Intel Xeon).", "r²SCAN single point with band energies, 2 runs (12 atoms, 24 k-points): 10 s (bands at 10 k-points) and 15 s (bands at 30 k-points) on 4 vCPUs (Intel Xeon).", "r²SCAN+SOC single point with band energies (12 atoms, 24 k-points, with a search for the band edges over many further k-points): 35 s on 16 vCPUs (Intel Xeon).", "Together these used 17 vCPU-minutes."]}}